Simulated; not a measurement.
{"formula": "C13H10ClNO2", "space_group": "P1", "property": "Bader charges", "method": {"name": "r²SCAN+rVV10, with Bader's analysis of the density", "program": "our DFT code", "known_error": "In our tests on over 100 crystals, our DFT code's and VASP's mean charges of an element differed by 0.01 e in the median, and by about 0.3 e at most, in perchlorates, where our DFT code's match a calculation with all the electrons."}, "notes": ["Sites are numbered by element in the order of the structure's list, and are given only where an element's atoms differ by 0.05 e or more.", "A Bader charge is not an oxidation state: in a salt it's usually smaller, and in an alloy it also counts how the atoms share the space.", "Our own script averages the atoms' charges, and gives any maximum of the density on a bond between two like atoms of a non-metal or metalloid to those atoms.", "The remaining notes are on the crystal's structure and ground state.", "In a crystal of molecules, the gap in r²SCAN+rVV10 was typically 35 to 45% narrower than by G₀W₀ in our tests."], "values": {"mean_charges_e": {"C": 0.25, "H": 0.07, "O": -1.21, "N": -1.29, "Cl": -0.25}, "charges_of_unlike_sites_e": {"C1": -0.02, "C2": 0.99, "C3": 0.03, "C4": 0.34, "C5": 1.0, "C6": -0.03, "C7": 0.03, "C8": -0.04, "C9": -0.02, "C10": 0.01, "C11": 0.41, "C12": 0.01, "C13": 1.48, "C14": 0.0, "C15": 0.04, "C16": 0.01, "C17": 0.03, "C18": 0.01, "C19": 0.01, "C20": -0.01, "C21": 0.01, "C22": 0.4, "C23": 0.34, "C24": -0.04, "C25": -0.03, "C26": 1.48, "H1": 0.06, "H2": 0.06, "H3": 0.06, "H4": 0.03, "H5": 0.07, "H6": 0.06, "H7": 0.05, "H8": 0.09, "H9": 0.11, "H10": 0.12, "H11": 0.03, "H12": 0.04, "H13": 0.1, "H14": 0.06, "H15": 0.11, "H16": 0.11, "H17": 0.12, "H18": 0.05, "H19": 0.09, "H20": 0.06, "O1": -1.17, "O2": -1.17, "O3": -1.25, "O4": -1.25}, "mean_basin_volumes_Å3": {"C": 9.0, "H": 6.1, "O": 18.0, "N": 11.4, "Cl": 29.8}}, "structure": {"cell": {"a": 6.821, "b": 8.121, "c": 9.948, "alpha": 104.42, "beta": 103.35, "gamma": 91.38}, "sites": [["C", "1a", 0, 0, 0], ["C", "1a", 0.0019, 0.5083, 0.1424], ["C", "1a", 0.0305, 0.8684, 0.0864], ["C", "1a", 0.2783, 0.1168, 0.5781], ["C", "1a", 0.2858, 0.3272, 0.4224], ["C", "1a", 0.3143, 0.2929, 0.5621], ["C", "1a", 0.3467, 0.9681, 0.4766], ["C", "1a", 0.3639, 0.4263, 0.6798], ["C", "1a", 0.3763, 0.8353, 0.5621], ["C", "1a", 0.3984, 0.4041, 0.822], ["C", "1a", 0.4135, 0.2379, 0.8425], ["C", "1a", 0.4285, 0.5457, 0.9401], ["C", "1a", 0.4363, 0.9373, 0.7165], ["C", "1a", 0.4573, 0.2182, 0.9816], ["C", "1a", 0.4765, 0.5229, 0.0768], ["C", "1a", 0.4875, 0.3603, 0.0981], ["C", "1a", 0.8087, 0.3031, 0.4879], ["C", "1a", 0.8231, 0.4648, 0.4658], ["C", "1a", 0.8342, 0.2822, 0.6245], ["C", "1a", 0.8605, 0.6086, 0.5813], ["C", "1a", 0.8759, 0.4254, 0.7419], ["C", "1a", 0.8861, 0.5913, 0.7204], ["C", "1a", 0.9027, 0.7124, 0.9812], ["C", "1a", 0.9232, 0.4052, 0.885], ["C", "1a", 0.9472, 0.5393, 0.0013], ["C", "1a", 0.9753, 0.8977, 0.8473], ["H", "1a", 0.0199, 0.3726, 0.1415], ["H", "1a", 0.122, 0.101, 0.0316], ["H", "1a", 0.1165, 0.091, 0.5698], ["H", "1a", 0.1894, 0.8427, 0.1125], ["H", "1a", 0.236, 0.9245, 0.3748], ["H", "1a", 0.2333, 0.7596, 0.5455], ["H", "1a", 0.3084, 0.4642, 0.4265], ["H", "1a", 0.3833, 0.5553, 0.6694], ["H", "1a", 0.4179, 0.672, 0.9223], ["H", "1a", 0.4687, 0.0923, 0.9987], ["H", "1a", 0.4893, 0.007, 0.4566], ["H", "1a", 0.4896, 0.7473, 0.5387], ["H", "1a", 0.5166, 0.3426, 0.2049], ["H", "1a", 0.7432, 0.7293, 0.9804], ["H", "1a", 0.8104, 0.481, 0.3597], ["H", "1a", 0.8294, 0.1565, 0.6433], ["H", "1a", 0.873, 0.7337, 0.5633], ["H", "1a", 0.8579, 0.059, 0.0056], ["H", "1a", 0.9464, 0.2775, 0.8976], ["H", "1a", 0.9818, 0.905, 0.1853], ["O", "1a", 0.028, 0.6177, 0.2558], ["O", "1a", 0.2399, 0.2194, 0.3077], ["O", "1a", 0.5114, 0.8836, 0.8198], ["O", "1a", 0.9893, 0.9533, 0.746], ["N", "1a", 0.3899, 0.1024, 0.721], ["N", "1a", 0.9311, 0.7289, 0.8415], ["Cl", "1a", 0.5273, 0.7002, 0.2231], ["Cl", "1a", 0.7665, 0.1244, 0.3427]], "relaxed_in": "r²SCAN+rVV10", "starting_structure": "a measured one from the Crystallography Open Database"}, "ground_state": {"method": "r²SCAN+rVV10", "program": "our DFT code", "energy_above_hull_meV_per_atom": 260, "magnetic_order": "none"}, "run_times": {"this_property": ["Our DFT code, r²SCAN+rVV10 single point with Bader charges (54 atoms, 84 k-points): 59 s on 16 vCPUs (Intel Xeon)."]}}